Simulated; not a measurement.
{"series": "Cd in conducting carbides, on a metal's site", "what_changes": "the host", "about": "These values are gathered from the members' own records, and the series may have further members that aren't given here. A pair of members is compared in the methods that have both. The methods disagree on it if two put it in opposite orders, each by more than any stated margin, and it's otherwise too close to tell if one is within that margin. Signs are counted likewise. A percentage is null where the mean size is within the margin. Agreement between methods doesn't show that they're right.", "quantities": [{"quantity": "the solution energy from the guest's element, with the replaced atom going to its own pure element, in eV", "methods_and_checks": [{"for": ["TiC (Ti site)", "Ti₂AlC (Al site)", "Ti₂AlC (Ti site)", "Ti₃SiC₂ (Ti site)", "V₂AlC (Al site)", "V₂AlC (V site)", "ZrC (Zr site)", "NbC (Nb site)", "Mo₂C (Mo site)", "hexagonal MoC (Mo site)", "HfC (Hf site)", "TaC (Ta site)", "Ta₂AlC (Al site)", "Ta₂AlC (Ta site)", "Ta₂C (Ta site)", "WC (W site)", "W₂C (W site)"], "about": "Calculated in the DFT code at 0 K, at r²SCAN's structures, which began from a learned potential's search. The other methods are single points. These solution energies haven't been checked against measurements."}, {"for": ["VC (V site)"], "about": "The other methods are single points. These solution energies haven't been checked against measurements."}], "members": [{"member": "TiC (Ti site)", "r²SCAN": 7.96, "PBEsol": 7.91, "RPBE": 7.69, "optB86b-vdW": 7.83}, {"member": "Ti₂AlC (Al site)", "r²SCAN": 0.91, "PBEsol": 0.83, "RPBE": 0.93, "optB86b-vdW": 0.88}, {"member": "Ti₂AlC (Ti site)", "r²SCAN": 3.64, "PBEsol": 3.62, "RPBE": 3.57, "optB86b-vdW": 3.55}, {"member": "Ti₃SiC₂ (Ti site)", "r²SCAN": 4.57, "PBEsol": 4.66, "RPBE": 4.46, "optB86b-vdW": 4.59}, {"member": "VC (V site)"}, {"member": "V₂AlC (Al site)", "r²SCAN": 1.3, "PBEsol": 1.11, "RPBE": 1.25, "optB86b-vdW": 1.17}, {"member": "V₂AlC (V site)", "r²SCAN": 3.94, "PBEsol": 3.95, "RPBE": 3.91, "optB86b-vdW": 3.87}, {"member": "ZrC (Zr site)", "r²SCAN": 6.99, "PBEsol": 7.01, "RPBE": 6.78, "optB86b-vdW": 6.93}, {"member": "NbC (Nb site)", "note": "Its own record lists a doubt.", "r²SCAN": 5.29, "PBEsol": 5.59, "RPBE": 5.44, "optB86b-vdW": 5.47}, {"member": "Mo₂C (Mo site)", "r²SCAN": 2.72, "PBEsol": 2.89, "RPBE": 2.9, "optB86b-vdW": 2.83}, {"member": "hexagonal MoC (Mo site)", "r²SCAN": 5.4, "PBEsol": 5.39, "RPBE": 5.37, "optB86b-vdW": 5.34}, {"member": "HfC (Hf site)", "r²SCAN": 7.3, "PBEsol": 7.31, "RPBE": 7.02, "optB86b-vdW": 7.2}, {"member": "TaC (Ta site)", "r²SCAN": 5.12, "PBEsol": 5.46, "RPBE": 5.25, "optB86b-vdW": 5.31}, {"member": "Ta₂AlC (Al site)", "r²SCAN": 1.11, "PBEsol": 0.96, "RPBE": 1.1, "optB86b-vdW": 1.02}, {"member": "Ta₂AlC (Ta site)", "r²SCAN": 3.36, "PBEsol": 3.41, "RPBE": 3.32, "optB86b-vdW": 3.32}, {"member": "Ta₂C (Ta site)", "r²SCAN": 3.72, "PBEsol": 3.75, "RPBE": 3.77, "optB86b-vdW": 3.69}, {"member": "WC (W site)", "r²SCAN": 6.15, "PBEsol": 6.11, "RPBE": 6.08, "optB86b-vdW": 6.06}, {"member": "W₂C (W site)", "r²SCAN": 2.54, "PBEsol": 2.7, "RPBE": 2.71, "optB86b-vdW": 2.64}]}, {"quantity": "the migration barrier of the guest and a vacancy as a pair, along the easiest direction, in eV"}, {"quantity": "the activation energy at a fixed concentration of vacancies, in eV", "methods_and_checks": [{"for": ["TiC (Ti site)", "Ti₂AlC (Al site)", "V₂AlC (Al site)", "ZrC (Zr site)", "NbC (Nb site)", "Mo₂C (Mo site)", "hexagonal MoC (Mo site)", "HfC (Hf site)", "TaC (Ta site)", "Ta₂AlC (Al site)", "Ta₂C (Ta site)", "WC (W site)", "W₂C (W site)"], "about": "Calculated in the DFT code at 0 K, at r²SCAN's structures, which began from a learned potential's search. The other methods are single points. In compounds, activation energies were on average 51% off the measured ones, and 9 of 10 were too high. That misses our mark for the values."}, {"for": ["VC (V site)"], "about": "The other methods are single points. In compounds, activation energies were on average 51% off the measured ones, and 9 of 10 were too high. That misses our mark for the values."}], "members": [{"member": "TiC (Ti site)", "note": "Its own record lists a doubt.", "r²SCAN": 2.01, "PBEsol": 2.21, "RPBE": 1.94, "optB86b-vdW": 1.97}, {"member": "Ti₂AlC (Al site)", "r²SCAN": 0.73, "PBEsol": 0.72, "RPBE": 0.68, "optB86b-vdW": 0.68}, {"member": "VC (V site)"}, {"member": "V₂AlC (Al site)", "r²SCAN": 0.81, "PBEsol": 0.77, "RPBE": 0.7, "optB86b-vdW": 0.73}, {"member": "ZrC (Zr site)", "note": "A host atom's hop limits the path, and atoms can take wrong sites well under its top. Cycles with two host atoms on wrong sites weren't tried, so the barrier is an upper bound. Its own record lists a doubt.", "r²SCAN": 1.6, "RPBE": 1.42}, {"member": "NbC (Nb site)", "note": "A host atom's hop limits the path, and atoms can take wrong sites well under its top. Cycles with two host atoms on wrong sites weren't tried, so the barrier is an upper bound. Its own record lists a doubt.", "r²SCAN": 3.65, "PBEsol": 3.32, "RPBE": 3.16, "optB86b-vdW": 3.58}, {"member": "Mo₂C (Mo site)", "r²SCAN": 2.52, "PBEsol": 2.58, "RPBE": 2.5, "optB86b-vdW": 2.47}, {"member": "hexagonal MoC (Mo site)", "r²SCAN": 2.75, "PBEsol": 2.85, "RPBE": 2.69, "optB86b-vdW": 2.77}, {"member": "HfC (Hf site)", "note": "Its own record lists a doubt.", "r²SCAN": 2.0}, {"member": "TaC (Ta site)", "note": "A host atom's hop limits the path, and atoms can take wrong sites well under its top. Cycles with two host atoms on wrong sites weren't tried, so the barrier is an upper bound. Its own record lists a doubt.", "r²SCAN": 5.2, "PBEsol": 5.42, "RPBE": 5.02, "optB86b-vdW": 5.26}, {"member": "Ta₂AlC (Al site)", "r²SCAN": 0.73, "PBEsol": 0.73, "RPBE": 0.68, "optB86b-vdW": 0.71}, {"member": "Ta₂C (Ta site)", "note": "Its own record lists a doubt.", "r²SCAN": 2.79, "PBEsol": 2.2, "RPBE": 2.5, "optB86b-vdW": 2.3}, {"member": "WC (W site)", "r²SCAN": 3.3, "PBEsol": 3.24, "RPBE": 3.18, "optB86b-vdW": 3.17}, {"member": "W₂C (W site)", "r²SCAN": 2.89, "PBEsol": 3.04, "RPBE": 2.86, "optB86b-vdW": 2.87}]}, {"quantity": "the binding energy of the lowest pair of the guest and a vacancy, positive where they attract, in eV"}]}